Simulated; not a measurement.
{"formula": "Ti2Pd3Cu2", "space_group": "C2/m", "property": "relaxed structure and formation energy", "method": {"name": "r²SCAN", "program": "dft", "known_error": "On alloys and other crystals with few anions or none in our tests, it missed measured formation enthalpies by 0.05 eV per atom and volumes by 1.5% on average. Its competing phases and elements may have used any of our builds. Put on one zero, their energies agreed within 0.13 meV per atom in nine of ten, but about one magnetic run in fifty ended in another state."}, "notes": ["A learned potential took the relaxation's first steps, and DFT finished it. No distortion of lower symmetry was looked for, except any that an order of spins or orbitals brings, so the crystal may be unstable against one.", "The hull is built from a list of measured and predicted phases of these elements, in the same method. Most of those were relaxed by a learned potential and then loosely by DFT, which in a few left the potential's cell as it was.", "In our tests the cohesive energies of 22 transition metals missed by 0.4 eV per atom on average, and a compound carries its elements' errors in proportion.", "The states at the Fermi level are averaged over about 0.1 eV.", "A label such as Pd1 counts that element's sites, in the structure's order.", "The formation energy is relative to ω-Ti (lower in r²SCAN than its usual form), fcc Pd (ferromagnetic in r²SCAN, unlike the real metal; the moments lower that metal by about 10 meV per Pd atom) and fcc Cu.", "Our list of phases has no other structure of this formula, so none was compared."], "values": {"formation_energy_eV_per_atom": -0.449, "energy_above_hull_meV_per_atom": 50, "cohesive_energy_eV_per_atom": 4.66, "band_gap_eV": 0.0, "states_at_fermi_level_per_eV_per_atom": 0.53, "unenhanced_sommerfeld_coefficient_mJ_per_K2_per_mol_of_atoms": 1.25, "density_g_per_cm3": 9.11, "volume_Å3_per_atom": 14.11, "magnetic_order": "none", "dimensions_of_bonding": 3, "is_polar": false, "nearest_neighbours_Å": {"Cu–Cu": 2.58, "Pd–Cu": 2.62, "Ti–Pd": 2.64}, "neighbours": {"Ti": "6 Pd at 2.64 to 2.80 Å, 5 Cu (2 at 2.65, 1 at 2.74 and 2 at 2.77 Å) and 1 Ti at 2.97 Å [cuboctahedron]", "Pd1": "4 Ti at 2.64 Å, 6 Pd (4 at 2.75 and 2 at 2.78 Å) and 2 Cu at 2.80 Å [cuboctahedron]", "Pd2": "3 Cu (2 at 2.62 and 1 at 2.69 Å), 4 Ti (2 at 2.65, 1 at 2.69 and 1 at 2.80 Å) and 5 Pd (2 at 2.75, 1 at 2.78 and 2 at 2.84 Å) [cuboctahedron]", "Cu": "3 Cu (1 at 2.58 and 2 at 2.79 Å), 4 Pd (2 at 2.62, 1 at 2.69 and 1 at 2.80 Å) and 5 Ti (2 at 2.65, 1 at 2.74 and 2 at 2.77 Å) [cuboctahedron]"}, "lowest_mixture_of_other_formulas": [{"formula": "TiPd2Cu", "space_group": "I4/mmm", "share_of_atoms": 0.571, "formation_energy_eV_per_atom": -0.532, "structure_is_from": "Alexandria"}, {"formula": "TiPdCu", "space_group": "Pnma", "share_of_atoms": 0.429, "formation_energy_eV_per_atom": -0.456, "structure_is_by_analogy": true}], "energy_above_that_mixture_meV_per_atom": 50}, "structure": {"cell": {"a": 8.727, "b": 3.736, "c": 6.082, "beta": 95.02}, "sites": [["Ti", "4i", 0.4202, 0, 0.2742], ["Pd", "2a", 0, 0, 0], ["Pd", "4i", 0.2882, 0, 0.8377], ["Cu", "4i", 0.1363, 0, 0.4337]], "relaxed_in": "r²SCAN", "before_relaxation": {"source": "a calculated one from the Alexandria database", "space_group": "C2/m", "cell": {"a": 8.816, "b": 3.781, "c": 6.129, "beta": 95.08}, "sites": [["Ti", "4i", 0.4204, 0, 0.2737], ["Pd", "2a", 0, 0, 0], ["Pd", "4i", 0.2881, 0, 0.8382], ["Cu", "4i", 0.1357, 0, 0.4334]]}}, "notes_on_the_results": {"notes": ["No lower state came from starting with parallel or opposed spins."]}, "run_times": {"relaxation_and_ground_state": ["The learned potential PET-MAD, first guess at the structure, which DFT may not use (7 atoms): 13 s on 4 vCPUs (AMD EPYC).", "r²SCAN single point, 7 runs (7 atoms): from 8 s (320 k-points, light settings) to 21 s (320 k-points, spin-polarised, light settings) on 4 vCPUs (AMD EPYC), summing to 1.7 min.", "r²SCAN single point, 5 runs: from 11 s (7 atoms, 960 k-points) to 29 s (14 atoms, 192 k-points, spin-polarised, light settings) on 16 vCPUs, summing to 94 s.", "r²SCAN relaxation (7 atoms, 400 k-points, 6 steps): 12 s on 16 vCPUs (AMD EPYC).", "r²SCAN single point with band energies (7 atoms, 540 k-points, bands at 593 k-points): 13 s on 16 vCPUs (AMD EPYC).", "Together these used 40 vCPU-minutes."]}}